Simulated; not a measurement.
{"formula": "C24H48N2O2", "space_group": "P-1", "property": "relaxed structure and formation energy", "method": {"name": "r²SCAN+rVV10", "program": "dft", "known_error": "On molecular and organic crystals with hydrogen in our tests, none with a Hubbard U, it put 14 formation energies 0.1 eV per atom below their measured enthalpies, and made volumes 5% too small, on average. Its competing phases and elements may have used any of our builds. Put on one zero, their energies agreed within 0.13 meV per atom in nine of ten, but about one magnetic run in fifty ended in another state."}, "notes": ["The hull is built from a list of measured and predicted phases of these elements, in the same method. Most of those were relaxed by a learned potential and then loosely by DFT, which in a few left the potential's cell as it was.", "The formation energy leaves out zero-point energy, which matters with so much hydrogen, and in our tests those of compounds rich in N–H bonds lay 0.06 to 0.19 eV per atom below their measured enthalpies.", "The cohesive energy is relative to free atoms, and not to free molecules.", "An organic compound can lie far above the hull and still keep, since its bonds change only over high barriers.", "The groups are judged by their atoms' distances, and leave out bonds to metals.", "A label such as C1 counts that element's sites, in the structure's order.", "The formation energy is relative to graphite, H₂ molecules, O₂ molecules and N₂ molecules.", "Our list of phases has no other structure of this formula, so none was compared.", "In a crystal of molecules, the gap in r²SCAN+rVV10 was typically 35 to 45% narrower than by G₀W₀ in our tests."], "structure": {"cell": {"a": 5.094, "b": 10.122, "c": 11.069, "alpha": 84.75, "beta": 79.75, "gamma": 80.05}, "sites": [["C", "2i", 0.0159, 0.4105, 0.1563], ["C", "2i", 0.0161, 0.1817, 0.2664], ["C", "2i", 0.0494, 0.6668, 0.72], ["C", "2i", 0.3122, 0.3701, 0.1011], ["C", "2i", 0.3102, 0.1383, 0.2086], ["C", "2i", 0.3493, 0.3495, 0.5907], ["C", "2i", 0.3794, 0.2191, 0.0873], ["C", "2i", 0.3734, 0.8963, 0.288], ["C", "2i", 0.3653, 0.211, 0.5438], ["C", "2i", 0.3868, 0.7562, 0.2438], ["C", "2i", 0.3867, 0.1009, 0.647], ["C", "2i", 0.4066, 0.6471, 0.348], ["H", "2i", 0.0291, 0.8725, 0.644], ["H", "2i", 0.032, 0.4809, 0.8338], ["H", "2i", 0.0688, 0.3618, 0.3446], ["H", "2i", 0.1128, 0.8472, 0.793], ["H", "2i", 0.1102, 0.6131, 0.907], ["H", "2i", 0.1219, 0.9719, 0.1007], ["H", "2i", 0.164, 0.3717, 0.6579], ["H", "2i", 0.1855, 0.9194, 0.3538], ["H", "2i", 0.2622, 0.6392, 0.6795], ["H", "2i", 0.1902, 0.2063, 0.5005], ["H", "2i", 0.2026, 0.1147, 0.7162], ["H", "2i", 0.2121, 0.7537, 0.1994], ["H", "2i", 0.2228, 0.6622, 0.4173], ["H", "2i", 0.2612, 0.1918, 0.0225], ["H", "2i", 0.3593, 0.4233, 0.0115], ["H", "2i", 0.3367, 0.4272, 0.5156], ["H", "2i", 0.4007, 0.0026, 0.611], ["H", "2i", 0.4164, 0.5487, 0.3124], ["H", "2i", 0.44, 0.1585, 0.2722], ["H", "2i", 0.4394, 0.4, 0.1607], ["H", "2i", 0.4337, 0.2631, 0.8274], ["H", "2i", 0.4068, 0.8105, 0.9507], ["H", "2i", 0.4566, 0.8068, 0.5283], ["H", "2i", 0.4538, 0.0217, 0.8735], ["O", "2i", 0.0282, 0.0427, 0.9439], ["N", "2i", 0.3617, 0.9951, 0.1819]], "relaxed_in": "r²SCAN+rVV10", "before_relaxation": {"source": "a measured one from the Crystallography Open Database", "space_group": "P-1", "cell": {"a": 5.211, "b": 10.257, "c": 11.404, "alpha": 84.03, "beta": 80.01, "gamma": 79.4}, "sites": [["C", "2i", 0.0221, 0.4119, 0.1618], ["C", "2i", 0.0241, 0.1817, 0.2655], ["C", "2i", 0.0372, 0.6685, 0.719], ["C", "2i", 0.3087, 0.37, 0.1048], ["C", "2i", 0.3104, 0.1384, 0.207], ["C", "2i", 0.3581, 0.3457, 0.5906], ["C", "2i", 0.371, 0.221, 0.089], ["C", "2i", 0.3732, 0.8979, 0.2852], ["C", "2i", 0.3783, 0.2081, 0.5466], ["C", "2i", 0.3926, 0.7592, 0.2428], ["C", "2i", 0.395, 0.0995, 0.6488], ["C", "2i", 0.409, 0.6506, 0.3456], ["H", "2i", 0.014, 0.8706, 0.6544], ["H", "2i", 0.016, 0.4913, 0.8264], ["H", "2i", 0.068, 0.3541, 0.339], ["H", "2i", 0.09, 0.8417, 0.786], ["H", "2i", 0.091, 0.6057, 0.8941], ["H", "2i", 0.102, 0.9736, 0.0937], ["H", "2i", 0.193, 0.3665, 0.6493], ["H", "2i", 0.207, 0.9184, 0.342], ["H", "2i", 0.219, 0.6459, 0.6828], ["H", "2i", 0.225, 0.204, 0.5074], ["H", "2i", 0.231, 0.111, 0.7083], ["H", "2i", 0.241, 0.7549, 0.2033], ["H", "2i", 0.243, 0.6638, 0.4028], ["H", "2i", 0.262, 0.201, 0.031], ["H", "2i", 0.35, 0.4203, 0.0246], ["H", "2i", 0.357, 0.4161, 0.5214], ["H", "2i", 0.411, 0.0114, 0.6189], ["H", "2i", 0.419, 0.5646, 0.3135], ["H", "2i", 0.425, 0.157, 0.2637], ["H", "2i", 0.429, 0.3914, 0.1553], ["H", "2i", 0.446, 0.2582, 0.8197], ["H", "2i", 0.446, 0.8066, 0.9448], ["H", "2i", 0.462, 0.8095, 0.515], ["H", "2i", 0.487, 0.0175, 0.8643], ["O", "2i", 0.0266, 0.0423, 0.9444], ["N", "2i", 0.36, 0.9968, 0.1812]]}}, "values": {"formation_energy_eV_per_atom": -0.186, "energy_above_hull_meV_per_atom": 99, "cohesive_energy_eV_per_atom": 4.3, "band_gap_eV": 4.53, "gap_is_direct": false, "least_direct_gap_eV": 4.57, "density_g_per_cm3": 1.19, "volume_Å3_per_atom": 7.26, "magnetic_order": "none", "covalent_groups_of_non_metals_per_formula_unit": {"C12H23N": 2, "H2O2": 1}, "dimensions_of_bonding": 0, "is_polar": false, "nearest_neighbours_Å": {"H–N": 1.02, "H–O": 1.02, "C–H": 1.09}, "neighbours": {"C1, C2, C3, C4, C6, C7, C9, C10, C11 and C12": "2 H at 1.09 to 1.10 Å (106 to 107° apart) and 2 C at 1.52 to 1.53 Å (C–C–C 110 to 112°)", "C5 and C8": "1 H at 1.10 Å, 1 N at 1.47 to 1.48 Å and 2 C at 1.52 to 1.53 Å", "H1, H2, H3, H4, H5, H7, H8, H9, H10, H11, H12, H13, H14, H15, H16, H17, H18, H19, H20, H21, H22 and H23": "1 C at 1.09 to 1.10 Å", "H6": "1 O at 1.02 Å, facing 1 N at 1.70 Å (O–H···N 177°)", "H24": "1 N at 1.02 Å, facing 1 O at 2.15 Å (N–H···O 164°)", "O": "1 H at 1.02 Å and 1 O at 1.46 Å", "N": "1 H at 1.02 Å and 2 C at 1.47 and 1.48 Å (C–N–C 117°)"}, "lowest_mixture_of_other_formulas": [{"formula": "CH4", "space_group": "I-43m", "share_of_atoms": 0.625, "formation_energy_eV_per_atom": -0.258, "structure_is_from": "the Materials Project"}, {"formula": "C", "share_of_atoms": 0.191}, {"formula": "NH3·H2O", "space_group": "Pbca", "share_of_atoms": 0.184, "formation_energy_eV_per_atom": -0.675}], "energy_above_that_mixture_meV_per_atom": 99}, "measured": ["Measured at 120 K: a = 5.211 Å, b = 10.257 Å, c = 11.404 Å, α = 84.03°, β = 80.01° and γ = 79.40° (Churakov et al., Acta Crystallographica E, 2006; COD 2209985). The relaxed volume is 6.2% smaller. In the measured cell, the relaxed fractional coordinates put every atom but H within 0.08 Å of its measured place, and every H within 0.23 Å. A measured place of H is often rough, above all where it was found with X-rays, which hardly see H and put it too near the atom that it is bonded to."], "notes_on_the_results": {"notes": ["DFT reaches this structure both by itself and after a learned potential has taken the relaxation's first steps. No distortion of lower symmetry was looked for, except any that an order of spins or orbitals brings, so the crystal may be unstable against one.", "Its volume ends 6% smaller than in the measured structure from which it began. The calculation leaves out thermal and zero-point expansion.", "The strongest bonds, judged by their lengths, form separate C₁₂H₂₃N and H₂O₂ groups, and the shortest contact between those is H–N at 1.70 Å. Between atoms other than H it is O–N at 2.72 Å.", "No moments survive from a start with parallel spins.", "The band gap is indirect, from the zone-boundary point k = (0.5, 0, 0.5) to a point near k = (0.09, −0.24, 0.01). The least direct gap lies at a point near k = (0.09, −0.24, 0.01). Here k is in the reciprocal axes of the conventional cell."]}, "run_times": {"relaxation_and_ground_state": ["The learned potential PET-MAD, first guess at the structure, which DFT may not use (76 atoms): 65 s on 4 vCPUs (AMD EPYC).", "r²SCAN+rVV10 single point, 2 runs (76 atoms, spin-polarised): 14 s (16 k-points) and 15 s (20 k-points) on 16 vCPUs (AMD EPYC).", "r²SCAN+rVV10 relaxation, 4 runs (76 atoms): from 9 s (20 k-points, 2 steps) to 23 s (84 k-points, 2 steps) on 16 vCPUs (AMD EPYC), summing to 70 s.", "r²SCAN+rVV10 single point with band energies, 2 runs (76 atoms, 20 k-points): 17 s (bands at 38 k-points) and 29 s (bands at 75 k-points) on 16 vCPUs (AMD EPYC).", "Together these used 43 vCPU-minutes."]}}